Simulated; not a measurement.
{"formula": "Ca4InSnP2", "space_group": "Amm2", "property": "Mössbauer parameters", "of": {"nucleus": "119Sn"}, "method": {"name": "r²SCAN+rVV10", "program": "dft", "known_error": "In our tests its isomer shifts missed 27 measured ones by 0.12 mm/s on average, and its splittings were typically a quarter off, and too large for tin(II)."}, "notes": ["The parameters are for atoms at rest. Velocities are for the γ ray of 23.87 keV. The splitting has the sign of eQVzz, for the excited level's tabulated quadrupole moment Q of −132 mb (Stone, IAEA, INDC(NDS)-0833, 2021).", "The isomer shift is against CaSnO₃ or SnO₂, from the density at the nucleus by a straight line that is fitted to the measured shifts of 27 sites. How well it ranks similar crystals hasn't been tested.", "Spin–orbit coupling is left out, which can move the gradients at and beside In and Sn. In our tests it moved some heavy elements' by next to nothing, and Bi's in Bi₂Se₃ by over half."], "structure": {"cell": {"a": 5.434, "b": 4.033, "c": 20.591}, "sites": [["Ca", "2a", 0, 0, 0], ["Ca", "2a", 0, 0, 0.1896], ["Ca", "2b", 0.5, 0, 0.3799], ["Ca", "2b", 0.5, 0, 0.5711], ["In", "2a", 0, 0, 0.8278], ["Sn", "2b", 0.5, 0, 0.7443], ["P", "2a", 0, 0, 0.597], ["P", "2b", 0.5, 0, 0.9722]], "relaxed_in": "r²SCAN+rVV10", "starting_structure": "a calculated one from the Open Quantum Materials Database"}, "values": {"sites": {"Sn": {"isomer_shift_mm_per_s": 2.38, "quadrupole_splitting_mm_per_s": -0.92, "Vzz_1e21_V_per_m2": 11.0, "asymmetry": 0.3, "Vzz_axis": "along b"}}}, "ground_state": {"method": "r²SCAN+rVV10", "program": "dft", "energy_above_hull_meV_per_atom": 142, "magnetic_order": "none"}, "notes_on_the_results": {"notes": ["By Löwdin's projections, Sn's valence shell holds 1.56 s and 2.85 p electrons, of which the p orbital along the axis of Vzz holds 0.90 electrons, and the two across it 0.97 each on average. These counts move charge from anions to cations, so they compare only between sites with like neighbours, and to about 0.03 electron. In our tests an imbalance of under 0.2 electron followed the gradient poorly. In a few test crystals an s electron was worth about +3.6 mm/s of shift, and a p electron −0.4."]}, "run_times": {"this_property": ["r²SCAN+rVV10 single point with electric field gradients, 2 runs (8 atoms): 22 s (1,800 k-points) and 38 s (960 k-points) on 16 vCPUs.", "r²SCAN+rVV10 single point (8 atoms, 400 k-points): 14 s on 16 vCPUs (AMD EPYC).", "Together these used 20 vCPU-minutes."]}}